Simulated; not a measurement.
{"formula": "La3Au2Si3", "space_group": "Cmcm", "property": "electric field gradients and quadrupole couplings", "method": {"name": "r²SCAN", "program": "dft", "known_error": "These runs use's own PAW data, which differ from the ground state's."}, "notes": ["The gradients are for atoms at rest. Vzz is the tensor's principal value of largest size. A coupling is the size of eQVzz/h, for the isotope's tabulated quadrupole moment Q (Stone, IAEA, INDC(NDS)-0833, 2021). A site's number counts its element's sites in the structure's order.", "Spin–orbit coupling is left out, which can move the gradients at and beside Au. In our tests it moved some heavy elements' by next to nothing, and Bi's in Bi₂Se₃ by over half."], "caution": "Some of these results are doubtful; see the notes after them.", "values": {"sites": {"La1": {"Vzz_1e21_V_per_m2": -12.1, "asymmetry": 0.36, "isotope": "139La", "quadrupole_coupling_size_MHz": 60.2, "highest_NQR_line_MHz": 12.7}, "La2": {"Vzz_1e21_V_per_m2": -4.22, "asymmetry": 0.64, "isotope": "139La", "quadrupole_coupling_size_MHz": 21.0, "highest_NQR_line_MHz": 4.31}, "Au": {"Vzz_1e21_V_per_m2": 37.5, "asymmetry": 0.16, "Vzz_axis": "at 89° to its shortest bond (to Si)", "isotope": "197Au", "quadrupole_coupling_size_MHz": 496, "highest_NQR_line_MHz": 249}, "Si1": {"Vzz_1e21_V_per_m2": 2.41, "asymmetry": 0.21}, "Si2": {"Vzz_1e21_V_per_m2": -1.87, "asymmetry": 0.09}}}, "structure": {"cell": {"a": 4.37, "b": 11.271, "c": 15.72}, "sites": [["La", "4c", 0, 0.0702, 0.25], ["La", "8f", 0, 0.3562, 0.096], ["Au", "8f", 0, 0.3536, 0.615], ["Si", "4c", 0, 0.788, 0.25], ["Si", "8f", 0, 0.0737, 0.0528]], "relaxed_in": "r²SCAN", "starting_structure": "a calculated one from the Alexandria database"}, "ground_state": {"method": "r²SCAN", "program": "dft", "energy_above_hull_meV_per_atom": 48, "magnetic_order": "none"}, "notes_on_the_results": {"notes": ["By Löwdin's projections in the DFT code, Au's d orbitals hold 9.52 electrons, and dxy + dx²−y² − (dxz + dyz)/2 − dz² is −0.04, with z along the axis of Vzz. These counts move charge from anions to cations, so they compare only between sites with like neighbours, and to about 0.03 electron. A positive imbalance makes Vzz more positive, but uneven p orbitals, which aren't counted, often outweigh it.", "The gradient at Au is less sure than the known error says. Those of linear gold(I) were 11 to 38% too small, and those of square-planar gold(III) up to 1.9 mm/s off, most of all where the measured one is near zero.", "At La1, La2, Si1 and Si2, a coarser mesh of k-points may change the gradient by up to a quarter, or by 0.04 × 10²¹ V/m² where it is small."]}, "run_times": {"this_property": ["r²SCAN single point with electric field gradients (16 atoms, 480 k-points): 4.4 min on 4 vCPUs (Intel Xeon).", "r²SCAN single point with electric field gradients on a coarser k-mesh as a check (16 atoms, 288 k-points): 2.0 min on 4 vCPUs (Intel Xeon).", "r²SCAN single point (16 atoms, 288 k-points): 21 s on 16 vCPUs (AMD EPYC).", "Together these used 31 vCPU-minutes."]}}